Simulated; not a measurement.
{"material": "amorphous Sb₃₇Te₅₅Se₈", "family": "selector and phase-change alloys", "design": {"base": "Te", "second": "Sb", "second_percent": 37, "third": "Se", "third_percent": 8, "fourth": null, "fourth_percent": 0}, "nominal_atomic_percent": {"Sb": 37.0, "Se": 8.0, "Te": 55.0}, "method": "A learned potential (a NEP) cooled 6 melts of about 100 atoms (starting temperature 1200 K) at 0.7 to 6.3 K/ps, under 0.3 GPa, and another, PET-MAD, annealed them. r²SCAN+rVV10 then relaxed each glass's atoms and volume at 0 K. The melts were cooled under a load, which was chosen to bring six trial glasses near their measured densities. So fast a quench leaves more disorder than a real glass has, and the composition may really crystallise or unmix. VASP then calculated the cells in r²SCAN+rVV10 at one k-point, without spin. A learned potential proposes how the ions follow a strain or a field, and directions in which it slides are pinned. That can leave one cell's modulus a fifth too high. The moduli are Voigt's averages, an upper bound. Neighbours are counted within 0.4 Å of the sum of their covalent radii but not across four-membered rings, and their means are over the atoms. The mean bond length averages each kind of bond's median. The formation energy is from the elements' crystals and molecules, with no correction. The electrons' responses are plain r²SCAN's. The spectrum is of independent electrons on a finer mesh, with the empty bands raised by HSE06's shift. Tauc's line is fitted where α is 100,000 to 400,000 per cm. The index is at 1550 nm, from that spectrum alone. The index leaves out the defects' absorption, below the Tauc gap or under 0.25 eV in r²SCAN. A nearly gapless cell's index can be a fifth from the others'.", "check_against_measurements": {"summary": "Against measurements on chalcogenide films and glasses, this method's mean error, and its root-mean-square error in a change, were: density 3% low and 4% (32 cases, and 1 with no value); Young's modulus 14% low and 20% (32 cases); index 7% high and 11% (18 cases); dielectric constant κ 4% high and 24% (8 cases, and 2 with no value); Tauc gap 22% low and 29% (27 cases). Over amorphous materials of all sorts, they were 1% high and 2% for 50 bond lengths, and 1% high and 13% for 53 coordination numbers. Between like materials the Tauc gap did no better than predicting no change. There were too few cases to judge dielectric constant κ. No formation energy or thermal conductivity was compared.", "properties": {"density": {"bar": "met", "least_change_taken_as_resolved": "10%"}, "Young's modulus": {"bar": "missed, with an error in a change of 20%, against a bar of 13% and 44% for predicting no change", "least_change_taken_as_resolved": "22%"}, "refractive index": {"bar": "missed, with an error in a change of 11%, against a bar of 3.5% and 22% for predicting no change", "least_change_taken_as_resolved": "13%"}, "mean bond length": {"bar": "missed, with an error in a change of 2.7% among films, against a bar of 2% and 22% for predicting no change", "least_change_taken_as_resolved": "4%"}, "mean coordination number": {"bar": "missed, with an error in a change of 13% (15% among films), against a bar of 10% and 69% for predicting no change", "least_change_taken_as_resolved": "17%"}}, "failed": {"Tauc gap, between like materials": "an error in a change of 29%, against a bar of 9% and 24% for predicting no change"}}, "remarks": ["Tauc's line is fitted to the cells' mean r²SCAN spectrum of independent electrons, raised by that much, where α is 100,000 to 400,000 cm⁻¹."], "caution": "Some of these results are doubtful; see the notes after them.", "density_g_per_cm3": {"mean": 5.818, "standard_error": 0.018, "cells": 5}, "youngs_modulus_gpa": {"mean": 20.937, "standard_error": 0.893, "cells": 5}, "refractive_index": {"mean": 4.999, "standard_error": 0.069, "cells": 3}, "tauc_gap_ev": {"mean": 0.709, "standard_error": 0.003, "cells": 3}, "mean_coordination": {"mean": 2.707, "standard_error": 0.045, "cells": 5}, "mean_bond_length_angstrom": {"mean": 2.88, "standard_error": 0.007, "cells": 5}, "formation_energy_ev_per_atom": {"mean": -0.019, "standard_error": 0.006, "cells": 5}, "neighbours": {"Sb": {"Sb": {"number": 0.109, "median_distance_angstrom": 2.968}, "Se": {"number": 0.451, "median_distance_angstrom": 2.648}, "Te": {"number": 2.88, "median_distance_angstrom": 2.918}}, "Se": {"Sb": {"number": 2.075, "median_distance_angstrom": 2.648}, "Te": {"number": 0.025, "median_distance_angstrom": 2.742}}, "Te": {"Sb": {"number": 1.934, "median_distance_angstrom": 2.918}, "Te": {"number": 0.365, "median_distance_angstrom": 2.843}}}, "spectrum": {"note": "Near and below the gap it includes the defect states that so fast a quench leaves.", "photon_energy_ev": [0.2, 0.7, 1.2, 1.7, 2.2, 2.7, 3.2, 3.7], "epsilon_2": [0.0, 5.448, 10.144, 20.061, 25.448, 23.069, 18.069, 13.997]}, "notes_on_the_results": {"remarks": ["3 of the 6 melts showed Bragg peaks at first, and ended amorphous only when cooled again, faster.", "1 of the 6 melts ended with crystallites or stacked layers, and is left out.", "Cell 1 gave no response to a field. Its gap in r²SCAN is under 0.25 eV, which is too narrow for a finite field.", "Cell 3 gave no response to a field. Its gap in r²SCAN is under 0.25 eV, which is too narrow for a finite field.", "Cell 4 gave no response to a field. Its gap in r²SCAN is under 0.25 eV, which is too narrow for a finite field.", "HSE06's highest filled and lowest empty levels at Γ, which may be a defect's, lie 0.21, 0.25, 0.26 eV apart in the cells. It puts the six levels on each side of the gap 0.24 eV further apart, on average, than r²SCAN does.", "The cells' own indices are 4.993, 4.881, 5.121, and those cells' mean density is 5.836 g/cm³.", "These cells' mean spectrum absorbs at the index's wavelength (α is about 40,000 cm⁻¹), so that figure is the real part."]}, "run_times": ["melt and quench on a learned NEP in LAMMPS, and an anneal on PET-MAD-S 1.6, 6 runs (98 to 102 atoms): 841 to 1,329 s each on 4 vCPUs (AMD EPYC, Intel Xeon).", "r²SCAN+rVV10 relaxation in VASP, 5 runs (98 to 102 atoms): 734 to 1,727 s each on 16 vCPUs (AMD EPYC).", "a step, with no result, 3 runs: 110 to 244 s each on 16 vCPUs (AMD EPYC).", "r²SCAN+rVV10 elastic constants in VASP, 5 runs (98 to 102 atoms): 939 to 2,364 s each on 16 vCPUs (AMD EPYC, Intel Xeon).", "HSE06 levels in VASP, 3 runs (98 to 102 atoms): 151 to 361 s each on 16 vCPUs (AMD EPYC, Intel Xeon).", "r²SCAN optical spectrum in VASP, 3 runs (98 to 102 atoms): 777 to 943 s each on 16 vCPUs (AMD EPYC)."]}